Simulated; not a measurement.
{"formula": "Ba2CuAs2", "space_group": "C2/m", "property": "relaxed structure and formation energy", "method": {"name": "r²SCAN+rVV10", "program": "dft"}, "notes": ["A learned potential took the relaxation's first steps, and DFT finished it. No distortion of lower symmetry was looked for, except any that an order of spins or orbitals brings, so the crystal may be unstable against one.", "The hull is built from a list of measured and predicted phases of these elements, in the same method. Most of those were relaxed by a learned potential and then loosely by DFT, which in a few left the potential's cell as it was.", "In our tests the cohesive energies of 22 transition metals missed by 0.4 eV per atom on average, and a compound carries its elements' errors in proportion.", "A label such as Ba1 counts that element's sites, in the structure's order.", "The formation energy is relative to bcc Ba, fcc Cu and grey As.", "Our list of phases has no other structure of this formula, so none was compared."], "caution": "Some of these results are doubtful; see the notes after them.", "structure": {"cell": {"a": 11.819, "b": 4.368, "c": 11.341, "beta": 108.45}, "sites": [["Ba", "4i", 0.0867, 0, 0.407], ["Ba", "4i", 0.3044, 0, 0.8564], ["Cu", "4i", 0.4252, 0, 0.1747], ["As", "4i", 0.0421, 0, 0.909], ["As", "4i", 0.3508, 0, 0.3499]], "relaxed_in": "r²SCAN+rVV10", "before_relaxation": {"source": "a calculated one from the Alexandria database", "space_group": "C2/m", "cell": {"a": 11.993, "b": 4.43, "c": 11.5, "beta": 108.72}, "sites": [["Ba", "4i", 0.0873, 0, 0.4064], ["Ba", "4i", 0.3037, 0, 0.857], ["Cu", "4i", 0.4254, 0, 0.1759], ["As", "4i", 0.0413, 0, 0.9085], ["As", "4i", 0.3513, 0, 0.3504]]}}, "values": {"formation_energy_eV_per_atom": -1.04, "energy_above_hull_meV_per_atom": 28, "cohesive_energy_eV_per_atom": 3.98, "band_gap_eV": 0.0, "states_at_fermi_level_per_eV_per_atom": 0.012, "unenhanced_sommerfeld_coefficient_mJ_per_K2_per_mol_of_atoms": 0.03, "density_g_per_cm3": 5.84, "volume_Å3_per_atom": 27.77, "magnetic_order": "none", "dimensions_of_bonding": 3, "is_polar": false, "nearest_neighbours_Å": {"Cu–As": 2.41, "Ba–As": 3.3, "Ba–Ba": 3.37}, "neighbours": {"Ba1": "1 Ba at 3.37 Å, 6 As at 3.38 to 3.44 Å and 2 Cu at 3.49 Å [distorted BaAs₆ trigonal prism]", "Ba2": "7 As at 3.30 to 3.48 Å and 4 Cu (1 at 3.32, 2 at 3.41 and 1 at 3.44 Å)", "Cu": "3 As (1 at 2.41 and 2 at 2.46 Å) and 6 Ba at 3.32 to 3.49 Å [CuAs₃ trigonal plane]", "As1": "2 Cu at 2.46 Å, 1 As at 2.56 Å and 6 Ba at 3.34 to 3.48 Å", "As2": "1 Cu at 2.41 Å and 7 Ba at 3.30 to 3.44 Å"}, "lowest_mixture_of_other_formulas": [{"formula": "BaCuAs", "space_group": "P6_3/mmc", "share_of_atoms": 0.6, "formation_energy_eV_per_atom": -0.912, "structure_is_from": "the Materials Project"}, {"formula": "Ba5As4", "space_group": "Cmce", "share_of_atoms": 0.225, "formation_energy_eV_per_atom": -1.375, "structure_is_by_analogy": true}, {"formula": "Ba3As4", "space_group": "Fdd2", "share_of_atoms": 0.175, "formation_energy_eV_per_atom": -1.213, "structure_is_by_analogy": true}], "energy_above_that_mixture_meV_per_atom": 28}, "notes_on_the_results": {"notes": ["The states at the Fermi level are averaged over about 0.1 eV. The mesh of k-points doesn't resolve so few, so they and the Sommerfeld coefficient are only rough.", "Through its 6 As, Ba1 shares faces with 2 Ba, edges with 9 Ba and 2 Cu, and corners with 10 Ba (Ba–As–Ba 135 to 158°) and 3 Cu. Through its 7 As, Ba2 shares faces with 4 Ba, edges with 7 Ba and 4 Cu, and corners with 10 Ba and 4 Cu. Through its 3 As, Cu shares edges with 6 Ba, and corners with 7 Ba and 2 Cu (Cu–As–Cu 125°).", "The relaxed crystal is itself among the listed phases, one from Alexandria.", "No moments survive from a start with parallel spins.", "Any gap is under 0.05 eV, as the valence and conduction bands touch or nearly do. They are at most 0.03 eV apart.", "Its bands, in r²SCAN+rVV10, touch or overlap only slightly, and that functional can close a real gap."], "on_the_method": {"known_error": "On compounds with a large volume per atom in our tests, it missed measured formation enthalpies by 0.06 eV per atom and volumes by 1.7% on average. Its competing phases and elements may have used any of our builds. Put on one zero, their energies agreed within 0.13 meV per atom in nine of ten, but about one magnetic run in fifty ended in another state."}}, "run_times": {"relaxation_and_ground_state": ["The learned potential PET-MAD, first guess at the structure, which DFT may not use (10 atoms): 13 s on 4 vCPUs (AMD EPYC).", "r²SCAN+rVV10 single point, 2 runs (10 atoms): 15 s (36 k-points, spin-polarised) and 16 s (135 k-points, light settings) on 4 vCPUs (AMD EPYC).", "r²SCAN+rVV10 single point, 2 runs (10 atoms): 9 s (135 k-points, spin-polarised, light settings) and 15 s (400 k-points) on 16 vCPUs (AMD EPYC).", "r²SCAN+rVV10 relaxation (10 atoms, 180 k-points, 6 steps): 16 s on 16 vCPUs (AMD EPYC).", "r²SCAN+rVV10 single point with band energies, 2 runs (10 atoms, 180 k-points): 12 s (bands at 5 k-points) and 23 s (bands at 236 k-points) on 16 vCPUs (AMD EPYC).", "Together these used 23 vCPU-minutes."]}}